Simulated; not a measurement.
{"formula": "CsEuBrCl2", "space_group": "P4/mbm", "property": "relaxed structure and formation energy", "method": {"name": "r²SCAN+rVV10", "program": "dft"}, "notes": ["A learned potential took the relaxation's first steps, and DFT finished it. No distortion of lower symmetry was looked for, except any that an order of spins or orbitals brings, so the crystal may be unstable against one.", "The hull is built from a list of measured and predicted phases of these elements, in the same method. Most of those were relaxed by a learned potential and then loosely by DFT, which in a few left the potential's cell as it was.", "Our list of phases has no other structure of this formula, so none was compared.", "r²SCAN can make the volume of a compound of divalent Eu 5% too small.", "r²SCAN+rVV10 can choose the wrong magnetic order, or give one to a crystal that really has none."], "structure": {"cell": {"a": 7.677, "c": 5.976}, "sites": [["Cs", "2c", 0, 0.5, 0.5], ["Eu", "2a", 0, 0, 0], ["Br", "2b", 0, 0, 0.5], ["Cl", "4g", 0.1799, 0.6799, 0]], "relaxed_in": "r²SCAN+rVV10", "before_relaxation": {"source": "a calculated one, made by putting other elements into a structure from the Materials Project or the Crystallography Open Database and relaxing it with the learned potential PET-OMat", "space_group": "P4/mbm", "cell": {"a": 7.867, "c": 6.046}, "sites": [["Cs", "2c", 0, 0.5, 0.5], ["Eu", "2a", 0, 0, 0], ["Br", "2b", 0, 0, 0.5], ["Cl", "4g", 0.1889, 0.6889, 0]]}}, "values": {"formation_energy_eV_per_atom": -2.502, "energy_above_hull_meV_per_atom": 24, "cohesive_energy_eV_per_atom": 3.96, "band_gap_eV": 1.16, "gap_is_direct": true, "least_direct_gap_eV": 1.16, "density_g_per_cm3": 4.11, "volume_Å3_per_atom": 35.22, "magnetic_order": "ferromagnetic", "kind_of_order_is_decided_in_this_method": true, "net_moment_μB_per_formula_unit": 7.0, "dimensions_of_bonding": 3, "is_polar": false, "nearest_neighbours_Å": {"Eu–Cl": 2.82, "Eu–Br": 2.99, "Cs–Cl": 3.57}, "neighbours": {"Cs": "4 Cl at 3.57 Å and 4 Br at 3.84 Å [distorted CsCl₄Br₄ cube]", "Eu": "4 Cl at 2.82 Å and 2 Br at 2.99 Å [EuCl₄Br₂ octahedron]", "Br": "2 Eu at 2.99 Å (180° apart) and 4 Cs at 3.84 Å", "Cl": "2 Eu at 2.82 Å (149° apart) and 2 Cs at 3.57 Å"}, "lowest_mixture_of_other_formulas": [{"formula": "EuCl2", "space_group": "Pnma", "share_of_atoms": 0.6, "formation_energy_eV_per_atom": -2.838, "structure_is_from": "the Materials Project"}, {"formula": "CsBr", "space_group": "Pm-3m", "share_of_atoms": 0.4, "formation_energy_eV_per_atom": -2.06, "structure_is_from": "the Materials Project"}], "energy_above_that_mixture_meV_per_atom": 24}, "notes_on_the_results": {"notes": ["Through its 2 Br and 4 Cl, Eu shares corners with 6 Eu (Eu–Cl/Br–Eu 149 to 180°). That count leaves out Cs.", "The formation energy is relative to bcc Cs, distorted bcc Eu (antiferromagnetic in r²SCAN+rVV10), solid Br₂ and Cl₂ molecules.", "The band gap is direct, at Γ. Both edges of the gap belong to the majority spin. r²SCAN puts europium's filled 4f states too high, so the real gap may be much wider than r²SCAN's."], "on_the_method": {"known_error": "On compounds with a large volume per atom in our tests, it missed measured formation enthalpies by 0.06 eV per atom and volumes by 1.7% on average. Its competing phases and elements may have used any of our builds. Put on one zero, their energies agreed within 0.13 meV per atom in nine of ten, but about one magnetic run in fifty ended in another state."}}, "run_times": {"relaxation_and_ground_state": ["r²SCAN+rVV10 single point, 8 runs (spin-polarised): from 12 s (10 atoms, 16 k-points, light settings) to 28 s (20 atoms, 8 k-points, light settings) on 4 vCPUs, summing to 2.1 min.", "r²SCAN+rVV10 single point (40 atoms, 6 k-points, spin-polarised, light settings): 16 s on 16 vCPUs (AMD EPYC).", "r²SCAN+rVV10 relaxation (10 atoms, 24 k-points, spin-polarised, 6 steps): 41 s on 4 vCPUs (Intel Xeon).", "r²SCAN+rVV10 relaxation, 4 runs (spin-polarised, 2 steps): from 10 s (10 atoms, 175 k-points) to 60 s (40 atoms, 32 k-points) on 16 vCPUs (AMD EPYC), summing to 95 s.", "r²SCAN+rVV10 single point with band energies, 2 runs (10 atoms, 128 k-points, spin-polarised): 10 s (bands at 3 k-points) and 14 s (bands at 35 k-points) on 16 vCPUs (AMD EPYC).", "Together these used 47 vCPU-minutes."]}}